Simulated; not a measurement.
{"formula": "SiC", "space_group": "F-43m", "property": "the elastic constants, and the bulk, shear and Young's moduli", "method": {"name": "small strains, starting from the crystal as relaxed in revTPSS", "program": "VASP 6.6.1", "run_in": "revTPSS", "as_run": ["VASP strained the relaxed crystal, in revTPSS."], "in_general": "The cell is strained slightly along each independent direction, its atoms are relaxed, and the elastic constants are read from the stresses, in the ground state's own method and magnetic order. The moduli are Hill's means for a dense polycrystal at 0 K. They say how a perfect crystal gives at first, and nothing of when it yields or breaks. Our DFT code, VASP or ABINIT gives the forces and stresses, and our own scripts fit the constants to them. Outside our DFT code they also relax the atoms, and they correct VASP's stress for its cutoff."}, "notes": ["VASP strained the relaxed crystal, in revTPSS."], "structure": {"cell": {"a": 4.357}, "sites": [["Si", "4a", 0, 0, 0], ["C", "4c", 0.25, 0.25, 0.25]], "relaxed_in": "revTPSS", "starting_structure": "a measured one from the Crystallography Open Database"}, "values": {"bulk_modulus_in_GPa": 222, "shear_modulus_in_GPa": 187, "Young's_modulus_in_GPa": 438}, "notes_on_the_results": {"notes": ["Elastic constants in GPa (atoms relaxed under strains of about 1%): C₁₁ = 388, C₁₂ = 139, C₄₄ = 246.", "A polycrystal, by Hill's mean: bulk modulus 222 GPa, shear modulus 187 GPa, Young's modulus 438 GPa, Poisson's ratio 0.17."]}, "run_times": {"this_calculation": ["The learned potential PET-OMat, finite-difference Hessian to precondition DFT's relaxation, 2 runs (2 atoms): 10 to 11 s each on 4 vCPUs (AMD EPYC).", "VASP, revTPSS relaxation in a fixed cell for the elastic constants, 2 runs (2 atoms, 10×10×10 k-mesh, 2 steps): 32 to 34 s each on 4 vCPUs (AMD EPYC).", "Together these used 5.8 vCPU-minutes."]}}